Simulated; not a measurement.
{"formula": "TlPaGeO5", "space_group": "C2/c", "property": "orbital make-up of the electronic states", "method": {"name": "r²SCAN, with Löwdin's projections of the states", "program": "our DFT code", "known_error": "In our tests on 61 crystals, our DFT code and VASP agreed within 0.05 eV on a centre and 1 point on a share nine times in ten, but another choice of orbitals often changes a share by 10 to 60% of itself, and typically moves a centre by 0.1 eV, or by 0.3 for an early metal's d and 0.7 for a metal's p."}, "notes": ["Our DFT code projects the states on free atoms' orbitals, made orthogonal by Löwdin's method, and our own script averages over energy, so counts and shares are approximate.", "A shell's centre is the mean energy of the middle 80% of its filled states, over all its element's atoms, and its marks are the means around their 10% and 90% points. Its count includes its share of the bonds, so a formally empty shell has one too.", "What a shell has below the lowest energy that is counted, as in the 2s bands of N, O and F, is left out, so its count can be short.", "Energies are from the valence-band top, and states are counted down to −12 eV, or −17 for Tl 6s and Ge 4s. A shell may have gaps between its marks, so its centre is a mean and needn't be a level. Weight in a distant band can pull a mark far out, and the centre too.", "In reality the 5f states of Pa are much changed by spin–orbit coupling and by correlation, which are left out, so their figures are only a rough guide.", "The shares of the highest filled and the lowest empty state are means over any states that are degenerate with them. Those within 0.3 eV can differ, since a flatter band nearby can outweigh that state.", "The rest of the states lies in shells that aren't named, such as most elements' outer s, or in no orbital, as between the atoms. Most metals' empty p shells aren't projected on, so their neighbours' counts and shares take in part of that weight.", "The d shell of Pa is wide enough to take in part of the neighbours' states, so its weight in the filled states can be too high.", "These states are calculated without spin–orbit coupling, which would split Tl 6p.", "The remaining notes are on the crystal's structure and ground state.", "Few compounds of Pa have been made, so a missing competing phase is likelier than usual.", "Where empty 5f levels set the gap, that in r²SCAN can be far narrower than a hybrid functional's, and we haven't tested it against measurement.", "With spin–orbit coupling a gap in r²SCAN is usually too narrow, so it needn't be nearer the real one than the gap without."], "structure": {"cell": {"a": 7.478, "b": 9.871, "c": 8.106, "beta": 115.86}, "sites": [["Tl", "4e", 0, 0.3319, 0.25], ["Pa", "4a", 0, 0, 0], ["Ge", "4e", 0, 0.688, 0.25], ["O", "4e", 0, 0.0617, 0.25], ["O", "8f", 0.0809, 0.2063, 0.6195], ["O", "8f", 0.1956, 0.4187, 0.8919]], "relaxed_in": "r²SCAN", "starting_structure": "a calculated one from the Alexandria database"}, "values": {"filled_shells": {"Tl 6s": {"electrons_per_atom": 1.9, "centre_eV": -2.44, "lower_mark_eV": -4.9, "upper_mark_eV": -0.2}, "Tl 6p": {"electrons_per_atom": 0.5, "centre_eV": -2.62, "lower_mark_eV": -4.3, "upper_mark_eV": -1.4}, "Pa 6d": {"electrons_per_atom": 1.6, "centre_eV": -3.75, "lower_mark_eV": -5.6, "upper_mark_eV": -2.1}, "Pa 5f": {"electrons_per_atom": 1.5, "centre_eV": -2.4, "lower_mark_eV": -4.2, "upper_mark_eV": -1.1}, "Ge 4s": {"electrons_per_atom": 0.6, "centre_eV": -7.43, "lower_mark_eV": -13.3, "upper_mark_eV": -6.2}, "Ge 4p": {"electrons_per_atom": 0.9, "centre_eV": -4.24, "lower_mark_eV": -5.0, "upper_mark_eV": -2.7}, "O 2p": {"electrons_per_atom": 4.8, "centre_eV": -2.57, "lower_mark_eV": -5.1, "upper_mark_eV": -1.0}}, "shares_within_0.3_eV_of_the_valence_band_top_percent": {"O 2p": 52, "Tl 6s": 40, "Pa 5f": 3, "Pa 6d": 1, "the rest": 2}, "shares_within_0.3_eV_of_the_conduction_band_bottom_percent": {"Pa 5f": 98, "Tl 6p": 1, "O 2p": 1, "the rest": 1}, "shares_of_the_highest_filled_state_percent": {"O 2p": 53, "Tl 6s": 40, "Pa 5f": 5, "the rest": 2}, "shares_of_the_lowest_empty_state_percent": {"Pa 5f": 97, "Tl 6p": 2, "O 2p": 1}}, "ground_state": {"method": "r²SCAN", "program": "our DFT code", "energy_above_hull_meV_per_atom": 25, "magnetic_order": "none"}, "run_times": {"this_property": ["Our DFT code, r²SCAN single point with density of states (16 atoms, 100 k-points, 800-point k-mesh for the density of states): 42 s on 16 vCPUs (Intel Xeon)."]}}